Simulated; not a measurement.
{"formula": "Sn3Bi2Sb6", "space_group": "R-3m", "property": "band gap", "method": {"name": "HSE06, without phonons or spin–orbit coupling, but for the values that name the coupling", "program": "dft", "known_error": "In our tests HSE06 closed several narrow gaps, of up to 0.3 eV, and an optical one of 0.75 eV. A zero can also be false where the real crystal has a lower symmetry."}, "structure": {"cell": {"a": 4.402, "c": 60.374}, "sites": [["Sn", "3a", 0, 0, 0], ["Sn", "6c", 0, 0, 0.2779], ["Bi", "6c", 0, 0, 0.1807], ["Sb", "6c", 0, 0, 0.0896], ["Sb", "6c", 0, 0, 0.3632], ["Sb", "6c", 0, 0, 0.4479]], "relaxed_in": "r²SCAN+rVV10", "starting_structure": "a calculated one, made by putting other elements into a structure from the Materials Project or the Crystallography Open Database and relaxing it with the learned potential PET-OMat"}, "values": {"band_gap_eV": 0.0, "band_gap_with_spin_orbit_eV": 0.0}, "ground_state": {"method": "r²SCAN+rVV10", "program": "dft", "energy_above_hull_meV_per_atom": 22, "band_gap_eV": 0.0, "band_gap_with_spin_orbit_eV": 0.0, "magnetic_order": "none"}, "notes_on_the_results": {"notes": ["The valence and conduction bands overlap, by at least 0.64 eV.", "When HSE06 is made self-consistent with spin–orbit coupling, any gap is still under 0.05 eV."]}, "run_times": {"this_property": ["HSE06 single point with band energies (11 atoms, 49 k-points, bands at 8 k-points): 44 s on 16 vCPUs (AMD EPYC).", "HSE06+SOC single point with band energies (11 atoms, 49 k-points, bands at 2 k-points): 3.1 min on 32 vCPUs (AMD EPYC).", "Together these used 1.8 vCPU-hours."]}}